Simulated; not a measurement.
{"formula": "Cs3BaPb2Br9", "space_group": "P-3m1", "property": "refractive index and optical absorption", "method": {"name": "r²SCAN with spin–orbit coupling, by independent particles, with the shift that would give HSE06's gap without the coupling, and without excitons, local fields or phonons", "program": "dft", "known_error": "In our tests it missed 15 measured gaps of compounds of Tl, Pb or Bi by 0.4 eV on average, mostly too low, and eight refractive indices were 4% too high."}, "notes": ["Each transition is smeared by 0.1 eV, which limits how well an onset is placed.", "In our tests on five halides of Tl or Pb, HSE06's gap with the coupling was 0.4 to 1.0 eV narrower than the measured one.", "The remaining notes are on the crystal's structure and ground state.", "Without spin–orbit coupling, the gap in r²SCAN+rVV10 of a halide of Tl or Pb is typically about 10% too narrow.", "With spin–orbit coupling a gap in r²SCAN+rVV10 is usually too narrow, so it needn't be nearer the real one than the gap without."], "values": {"refractive_index_at_long_wavelengths": 1.89, "electronic_permittivity": 3.57, "refractive_index_at_589_nm": 2.0, "refractive_index_at_589_nm_by_polarisation": {"across c": 1.99, "along c": 2.0}, "birefringence_at_long_wavelengths": 0.007, "birefringence_at_589_nm": 0.007, "abbe_number": null, "onset_of_direct_absorption_at_1_per_μm_eV": 2.76, "onset_above_band_gap_eV": 0.05, "onset_of_direct_absorption_at_10_per_μm_eV": 3.21, "direct_absorption_at_589_nm_per_μm": 0, "efficiency_of_an_ideal_solar_cell_0.5_μm_thick_by_direct_absorption_percent": 7.5}, "structure": {"cell": {"a": 8.325, "c": 10.876}, "sites": [["Cs", "1a", 0, 0, 0], ["Cs", "2d", "1/3", "2/3", 0.2714], ["Ba", "1b", 0, 0, 0.5], ["Pb", "2d", "1/3", "2/3", 0.8359], ["Br", "3e", 0.5, 0, 0], ["Br", "6i", 0.1633, 0.8367, 0.689]], "relaxed_in": "r²SCAN+rVV10", "starting_structure": "a calculated one from the Alexandria database"}, "ground_state": {"method": "r²SCAN+rVV10", "program": "dft", "energy_above_hull_meV_per_atom": 72, "magnetic_order": "none"}, "notes_on_the_results": {"notes": ["Every transition is moved up by 0.33 eV, which without the coupling would make the least direct gap 3.66 eV, as in HSE06. The coupling narrows r²SCAN's least direct gap by 0.95 eV, to 2.38 eV, which the shift makes 2.71 eV. It narrows r²SCAN's band gap by 0.95 eV, and the same change turns the 3.66 eV in HSE06 into 2.71 eV.", "The polarisations' onsets lie close together: their spread, from where one reaches 1 per μm to where all do, is 0.01 eV.", "Up to 10 eV, the mean ε₂, smoothed by 0.1 eV, has peaks of 3.2 at 4.9 eV, 3.2 at 7.0 eV and 3.0 at 8.0 eV.", "The mean index rises by 0.1164 from 656 to 486 nm, for an Abbe number of 8.6, which doesn't count, since the crystal absorbs at or near those wavelengths.", "Sunlight (AM1.5G) offers 3.9 mA/cm² above the band gap of 2.71 eV, of which a film 500 nm thick on a mirror, with no reflection at its front, absorbs 3.4. With only the radiative loss of a perfect absorber with that gap, a film's efficiency would be 7.5%.", "Without the coupling, by the same functional and shift, absorption would reach 1 per μm at 3.73 eV, which is 0.07 eV above its band gap of 3.66 eV; the spread between polarisations would be 0.14 eV; the index at 589 nm would be 1.93; the Abbe number would be 15.4; a film's efficiency would be 0.5%."]}, "run_times": {"this_property": ["r²SCAN single point, 2 runs (15 atoms): 15 s (18 k-points) and 22 s (72 k-points) on 4 vCPUs (Intel Xeon).", "r²SCAN single point with band energies (15 atoms, 18 k-points, bands at 35 k-points): 10 s on 16 vCPUs (Intel Xeon).", "r²SCAN single point with band energies (15 atoms, 18 k-points, bands at 4 k-points): 15 s on 4 vCPUs (Intel Xeon).", "HSE06 single point with band energies (15 atoms, 9 k-points, bands at 2 k-points): 34 s on 16 vCPUs (Intel Xeon).", "r²SCAN+SOC single point with band energies (15 atoms, 18 k-points, with a search for the band edges over many further k-points): 8 s on 16 vCPUs (AMD EPYC).", "r²SCAN+SOC single point with independent-particle optics (15 atoms, 36 k-points, 972-point k-mesh for the optics, 354 bands): 12 min on 16 vCPUs (Intel Xeon).", "r²SCAN single point with independent-particle optics (15 atoms, 36 k-points, 972-point k-mesh for the optics, 177 bands): 40 s on 16 vCPUs (AMD EPYC).", "r²SCAN single point with independent-particle optics (15 atoms, 36 k-points, 177 bands, k·p interpolation between the k-points): 98 s on 4 vCPUs (Intel Xeon).", "Together these used 3.8 vCPU-hours."]}}